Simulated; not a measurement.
{"formula": "LiF", "space_group": "Fm-3m", "property": "relaxed structure and ground state", "method": {"name": "optB88-vdW", "program": "VASP 6.6.1", "in_general": "The crystal is relaxed with density functional theory in VASP, a plane-wave PAW code, using optB88-vdW, a nonlocal van der Waals functional, with spin. DFT starts from a learned potential's guess (PET-MAD or PET-OMat) where that lies near the starting structure, and from the starting structure too where the guess goes far. A few collinear magnetic orders are tried wherever a moment survives, and the relaxation keeps the starting symmetry unless such an order lowers it. All this is at 0 K, for perfectly ordered crystals, without zero-point energy, spin–orbit coupling or a Hubbard U. VASP gives the energies, forces and stresses, and our own optimiser moves the atoms and the cell, with the stress corrected for the finite cutoff."}, "values": {"volume_Å3_per_atom": 8.15, "density_g_per_cm3": 2.64, "formation_energy_eV_per_atom": -3.171, "band_gap_eV": 9.23, "least_direct_gap_eV": 9.23, "magnetic_order": "none"}, "structure": {"cell": {"a": 4.025}, "sites": [["Li", "4a", 0, 0, 0], ["F", "4b", 0.5, 0.5, 0.5]], "relaxed_in": "optB88-vdW", "starting_structure": "a measured one from the Crystallography Open Database", "before_relaxation": {"space_group": "Fm-3m", "cell": {"a": 4.028}, "sites": [["Li", "4a", 0, 0, 0], ["F", "4b", 0.5, 0.5, 0.5]]}}, "measured": ["Measured at an unlisted temperature: a = 4.028 Å (Ott, Zeitschrift für Kristallographie, 1926; COD 1010990). Cells that old were often given in kX units, and so may be 0.2% too short. The relaxed volume is 0.2% smaller."], "notes_on_the_results": {"notes": ["Relaxed LiF: space group Fm-3m, 2 atoms in the primitive cell, 8.15 Å³ per atom, 2.64 g/cm³", "Neighbours: Li has 6 F at 2.01 Å [LiF₆ octahedron]. F has 6 Li at 2.01 Å. The shortest Li–Li distance is 2.85 Å.", "Formation energy: −3.171 eV per atom, from bcc Li (space group Im-3m) and F₂ molecules.", "Magnetism: no moments survive from a start with parallel spins.", "Band gap (optB88-vdW): 9.23 eV, direct, at Γ."]}, "run_times": {"this_calculation": ["VASP, optB88-vdW single point, 2 runs (2 atoms): 11 s (7×7×7 k-mesh, spin-polarised, light settings) and 12 s (11×11×11 k-mesh) on 16 vCPUs (AMD EPYC).", "The learned potential PET-OMat, finite-difference Hessian to precondition DFT's relaxation (2 atoms): 7 s on 4 vCPUs (Intel Xeon).", "VASP, optB88-vdW relaxation (2 atoms, 7×7×7 k-mesh, 3 steps): 32 s on 16 vCPUs (AMD EPYC).", "VASP, optB88-vdW single point with band energies (2 atoms, 8×8×8 k-mesh, bands at 141 k-points): 13 s on 16 vCPUs (AMD EPYC).", "Together these used 19 vCPU-minutes."]}}